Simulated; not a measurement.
{"formula": "Ti2Fe2RhIrAl2", "space_group": "P-4m2", "property": "Mössbauer parameters", "of": {"nucleus": "57Fe"}, "method": {"name": "r²SCAN", "program": "dft", "known_error": "In our tests its isomer shifts missed 37 measured ones by 0.07 mm/s on average, and its splittings were typically a quarter off, but far more in FeSi, FeP and FeSe and where d orbitals are nearly degenerate."}, "notes": ["The parameters are for atoms at rest. Velocities are for the γ ray of 14.41 keV. The splitting has the sign of eQVzz, for the excited level's tabulated quadrupole moment Q of +160 mb (Stone, IAEA, INDC(NDS)-0833, 2021). A site's number counts its element's sites in the structure's order.", "The isomer shift is against α-iron, at room temperature, from the density at the nucleus by a straight line that is fitted to the measured shifts of 37 sites.", "Spin–orbit coupling is left out, which can move the gradients at and beside Ir. In our tests it moved some heavy elements' by next to nothing, and Bi's in Bi₂Se₃ by over half.", "The remaining notes are on the crystal's structure and ground state.", "In an intermetallic compound, boride, carbide or silicide of a transition metal, the gap in r²SCAN can be too wide as well as too narrow."], "structure": {"cell": {"a": 4.197, "c": 5.935}, "sites": [["Ti", "2g", 0, 0.5, 0.249], ["Fe", "1a", 0, 0, 0], ["Fe", "1c", 0.5, 0.5, 0.5], ["Rh", "1b", 0.5, 0.5, 0], ["Ir", "1d", 0, 0, 0.5], ["Al", "2g", 0, 0.5, 0.7508]], "relaxed_in": "r²SCAN", "starting_structure": "a calculated one from the Open Quantum Materials Database"}, "values": {"sites": {"Fe1": {"isomer_shift_mm_per_s": 0.23, "quadrupole_splitting_mm_per_s": 0.05, "Vzz_1e21_V_per_m2": 0.32, "asymmetry": 0, "Vzz_axis": "along c"}, "Fe2": {"isomer_shift_mm_per_s": 0.24, "quadrupole_splitting_mm_per_s": -0.06, "Vzz_1e21_V_per_m2": -0.34, "asymmetry": 0, "Vzz_axis": "along c"}}, "mean_isomer_shift_mm_per_s": 0.23}, "ground_state": {"method": "r²SCAN", "program": "dft", "energy_above_hull_meV_per_atom": 0, "magnetic_order": "none"}, "notes_on_the_results": {"notes": ["By Löwdin's projections, Fe1's d orbitals hold 7.06 electrons, and dxy + dx²−y² − (dxz + dyz)/2 − dz² is +0.03, with z along the axis of Vzz; Fe2's d orbitals hold 7.04 electrons, and dxy + dx²−y² − (dxz + dyz)/2 − dz² is −0.03, with z along the axis of Vzz. These counts move charge from anions to cations, so they compare only between sites with like neighbours, and to about 0.03 electron. A positive imbalance makes Vzz more positive, but uneven p orbitals, which aren't counted, often outweigh it."]}, "run_times": {"this_property": ["r²SCAN single point with electric field gradients (8 atoms, 392 k-points): 14 s on 4 vCPUs (AMD EPYC).", "r²SCAN single point (8 atoms, 392 k-points): 19 s on 4 vCPUs (AMD EPYC).", "Together these used 2.2 vCPU-minutes."]}}